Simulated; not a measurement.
{"formula": "Li4GeV2SiO10", "space_group": "P-4m2", "property": "relaxed structure and formation energy", "method": {"name": "r²SCAN+U (U = 1 eV on V)", "program": "dft", "known_error": "On oxides and halides with a U in our tests, it missed measured formation enthalpies by 0.03 eV per atom and volumes by 1% on average. Its competing phases and elements may have used any of our builds. Put on one zero, their energies agreed within 0.13 meV per atom in nine of ten, but about one magnetic run in fifty ended in another state."}, "notes": ["A learned potential took the relaxation's first steps, and DFT finished it. No distortion of lower symmetry was looked for, except any that an order of spins or orbitals brings, so the crystal may be unstable against one.", "The hull is built from a list of measured and predicted phases of these elements, in the same method. Most of those were relaxed by a learned potential and then loosely by DFT, which in a few left the potential's cell as it was.", "The energies of the metals with a U, and of O₂, F₂ and Cl₂, each have a shift that is fitted to measured formation enthalpies.", "A label such as O1 counts that element's sites, in the structure's order.", "The relaxed crystal is itself among the listed phases, one from the Materials Project.", "Its gap is called direct or indirect in the zone of the magnetic cell, which is twice as large as the crystal's primitive cell and folds its bands.", "In our tests on six oxides and oxyhalides of Ti or V with one d electron, the gap in r²SCAN with a U was 0.1 to 0.7 eV too narrow in three, but about 0.8 too wide in the three whose measured gaps are only 0.1 to 0.2 eV.", "r²SCAN+U can choose the wrong magnetic order, or give one to a crystal that really has none.", "A U can give moments to a compound with one d electron that really has none, as it does the metal SrVO₃, and VO₂, whose ions really pair."], "caution": "Some of these results are doubtful; see the notes after them.", "structure": {"cell": {"a": 6.42, "c": 4.488}, "sites": [["Li", "4h", 0.2447, 0.2447, 0], ["Ge", "1c", 0.5, 0.5, 0.5], ["V", "2g", 0, 0.5, 0.4104], ["Si", "1d", 0, 0, 0.5], ["O", "2g", 0, 0.5, 0.7751], ["O", "4j", 0.2048, 0, 0.7162], ["O", "4k", 0.2843, 0.5, 0.2628]], "relaxed_in": "r²SCAN+U (U = 1 eV on V)", "before_relaxation": {"source": "a calculated one from the Materials Project", "space_group": "P-4m2", "cell": {"a": 6.514, "c": 4.574}, "sites": [["Li", "4h", 0.2449, 0.2449, 0], ["Ge", "1c", 0.5, 0.5, 0.5], ["V", "2g", 0, 0.5, 0.4105], ["Si", "1d", 0, 0, 0.5], ["O", "2g", 0, 0.5, 0.7778], ["O", "4j", 0.2041, 0, 0.7142], ["O", "4k", 0.285, 0.5, 0.2641]]}}, "values": {"formation_energy_eV_per_atom": -2.515, "energy_above_hull_meV_per_atom": 3, "band_gap_eV": 2.15, "gap_is_direct": false, "least_direct_gap_eV": 2.24, "density_g_per_cm3": 3.5, "volume_Å3_per_atom": 10.28, "magnetic_order": "antiferromagnetic", "kind_of_order_is_decided_in_this_method": true, "net_moment_μB_per_formula_unit": 0.0, "dimensions_of_bonding": 3, "is_polar": false, "nearest_neighbours_Å": {"Si–O": 1.63, "V–O": 1.64, "Ge–O": 1.75, "Li–O": 2.04}, "neighbours": {"Li": "6 O (4 at 2.04 and 2 at 2.48 Å) [LiO₆ octahedron, uneven bonds, angles 77 to 101°]", "Ge": "4 O at 1.75 Å [GeO₄ tetrahedron, angles 105 to 112°]", "V": "5 O (1 at 1.64, 2 at 1.94 and 2 at 1.98 Å) [VO₅ square pyramid]", "Si": "4 O at 1.63 Å [SiO₄ tetrahedron]", "O1": "1 V at 1.64 Å and 4 Li at 2.48 Å", "O2": "1 Si at 1.63 Å, 1 V at 1.98 Å and 2 Li at 2.04 Å", "O3": "1 Ge at 1.75 Å, 1 V at 1.94 Å and 2 Li at 2.04 Å"}, "shortest_distances_of_other_pairs_Å": {"Li–V": 2.92, "Li–Li": 3.14, "Li–Si": 3.16, "Li–Ge": 3.23, "Ge–V": 3.24, "V–Si": 3.24}, "lowest_mixture_of_other_formulas": [{"formula": "Li2VSiO5", "space_group": "P4/nmm", "share_of_atoms": 0.5, "formation_energy_eV_per_atom": -2.724, "structure_is_from": "the Materials Project"}, {"formula": "LiGe2VO6", "space_group": "P2_1/c", "share_of_atoms": 0.278, "formation_energy_eV_per_atom": -2.16, "structure_is_from": "the Materials Project"}, {"formula": "Li3VO4", "space_group": "Pmn2_1", "share_of_atoms": 0.222, "formation_energy_eV_per_atom": -2.5, "structure_is_from": "the Materials Project"}], "energy_above_that_mixture_meV_per_atom": 3}, "notes_on_the_results": {"notes": ["The lowest orders that were compared lie within 1 meV per magnetic atom of each other, so in this method the crystal would order only below about 10 K, if at all, unless other pairs of spins couple more strongly.", "Through its 6 O, Li shares edges with 4 Li and 2 V, and corners with 2 Li (Li–O–Li 132°), 2 Ge, 2 V and 2 Si. Through its 4 O, Ge shares corners with 8 Li and 4 V. Through its 5 O, V shares edges with 4 Li, and corners with 4 Li, 2 Ge and 2 Si. Through its 4 O, Si shares corners with 8 Li and 4 V.", "The formation energy is relative to bcc Li, diamond Ge, V's fitted energy, diamond Si and O₂'s fitted energy.", "Another structure of this formula, one from the Materials Project in space group Pccm, is level with the crystal, and has nearly the same volume.", "Occupations of the d shells' natural orbitals, out of 1 for each spin, with U = 1 eV on V: V, majority 0.99, 0.35, 0.27 × 2, 0.25 and minority 0.30, 0.26, 0.22, 0.21, 0.09.", "The electrons with a U may settle in several states, and this is the lowest that a search found in this cell."]}, "run_times": {"relaxation_and_ground_state": ["r²SCAN+U single point, 15 runs: from 12 s (18 atoms, 45 k-points, light settings) to 58 s (18 atoms, 192 k-points, spin-polarised) on 4 vCPUs (Intel Xeon), summing to 6.6 min.", "r²SCAN+U single point (36 atoms, 96 k-points, spin-polarised): 28 s on 16 vCPUs (Intel Xeon).", "r²SCAN+U search for the lowest filling of the orbitals, 2 runs (spin-polarised, light settings): 11 s (18 atoms, 16 k-points) and 29 s (36 atoms, 8 k-points) on 4 vCPUs (Intel Xeon).", "r²SCAN+U relaxation (18 atoms, 48 k-points, spin-polarised, 7 steps): 14 s on 16 vCPUs (Intel Xeon).", "r²SCAN+U single point with band energies, 2 runs (36 atoms, 96 k-points, spin-polarised): 28 s (bands at 26 k-points) and 54 s (bands at 52 k-points) on 16 vCPUs.", "Together these used 62 vCPU-minutes."]}}